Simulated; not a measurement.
{"formula": "CeB4", "space_group": "P4/mbm", "property": "relaxed structure and ground state", "method": {"name": "PBE", "program": "VASP 6.6.1", "in_general": "The crystal is relaxed with density functional theory in VASP, a plane-wave PAW code, using PBE, a GGA functional, with spin. DFT starts from a learned potential's guess (PET-MAD or PET-OMat) where that lies near the starting structure, and from the starting structure too where the guess goes far. A few collinear magnetic orders are tried wherever a moment survives, and the relaxation keeps the starting symmetry unless such an order lowers it. All this is at 0 K, for perfectly ordered crystals, without zero-point energy, spin–orbit coupling, a Hubbard U or long-range dispersion forces. VASP gives the energies, forces and stresses, and our own optimiser moves the atoms and the cell, with the stress corrected for the finite cutoff."}, "notes": ["Ce's 4f electrons are in the valence. Functionals often place such levels poorly, and we haven't tested PBE on them."], "values": {"volume_Å3_per_atom": 10.49, "density_g_per_cm3": 5.8, "formation_energy_eV_per_atom": -0.625, "band_gap_eV": 0.0, "magnetic_order": "none"}, "structure": {"cell": {"a": 7.176, "c": 4.075}, "sites": [["Ce", "4g", 0.187, 0.687, 0], ["B", "4e", 0, 0, 0.2019], ["B", "4h", 0.4119, 0.9119, 0.5], ["B", "8j", 0.0386, 0.1761, 0.5]], "relaxed_in": "PBE", "starting_structure": "a measured one from the Crystallography Open Database", "before_relaxation": {"space_group": "P4/mbm", "cell": {"a": 7.203, "c": 4.101}, "sites": [["Ce", "4g", 0.1855, 0.6855, 0], ["B", "4e", 0, 0, 0.202], ["B", "4h", 0.412, 0.912, 0.5], ["B", "8j", 0.0388, 0.1745, 0.5]]}}, "measured": ["Measured at an unlisted temperature: a = 7.203 Å and c = 4.101 Å (Zeitschrift für Naturforschung B 62, 896, 2007; COD 7209492). The relaxed volume is 1.4% smaller. In the measured cell, the relaxed fractional coordinates put every atom within 0.02 Å of its measured place."], "notes_on_the_results": {"notes": ["Relaxed CeB₄: space group P4/mbm, 20 atoms in the primitive cell, 10.49 Å³ per atom, 5.80 g/cm³", "Neighbours: Ce has 18 B at 2.74 to 3.06 Å and 5 Ce (4 at 3.70 and 1 at 3.80 Å). B1 has 5 B (1 at 1.65 and 4 at 1.77 Å) and 4 Ce at 2.74 Å. B2 has 3 B (2 at 1.73 and 1 at 1.79 Å) and 6 Ce (4 at 2.92 and 2 at 3.06 Å). B3 has 5 B (1 at 1.73, 2 at 1.77 and 2 at 1.83 Å) and 4 Ce (2 at 2.78 and 2 at 2.83 Å).", "Formation energy: −0.625 eV per atom, from fcc Ce (space group Fm-3m) and α-rhombohedral B (space group R-3m).", "Magnetism: no moments survive from a start with parallel spins.", "Band gap (PBE): none, so it is a metal. The density of states at the Fermi level, averaged over about 0.1 eV, is 0.67 per eV per atom."]}, "run_times": {"this_calculation": ["VASP, PBE single point, 2 runs (20 atoms): 72 s (24 k-points, spin-polarised, light settings) and 79 s (216 k-points) on 32 vCPUs (AMD EPYC).", "The learned potential PET-OMat, finite-difference Hessian to precondition DFT's relaxation (20 atoms): 12 s on 4 vCPUs (AMD EPYC).", "VASP, PBE relaxation (20 atoms, 90 k-points, 3 steps): 2.3 min on 32 vCPUs (AMD EPYC).", "VASP, PBE single point with band energies (20 atoms, 216 k-points, bands at 77 k-points): 2.2 min on 32 vCPUs (Intel Xeon).", "Together these used 3.7 vCPU-hours."]}}